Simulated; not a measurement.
{"material": "amorphous Ti₁₃Te₈₇ oxide", "nominal_atomic_percent": {"O": 66.67, "Te": 29.0, "Ti": 4.33}, "how_its_cells_were_made": "The learned potential PET-MAD-S 1.6 cooled 6 melts of about 100 atoms (starting temperature 2700 to 3300 K) at 59 to 72 K/ps, with its pressure corrected to DFT's, to 45% of their starting temperature, and then to 300 K in a few ps. VASP, in r²SCAN+rVV10 without spin, then relaxed each glass's atoms and volume at 0 K. Springs kept the hot anions from pairing. So fast a quench leaves more disorder than a real glass has, and the composition may really crystallise or unmix.", "cell": "Number 4 of 6. One cell's values scatter about the glass's.", "atoms_in_the_cell": {"O": 66, "Te": 29, "Ti": 4}, "structure": {"method": "A learned potential's quench, last relaxed in r²SCAN+rVV10 by our DFT code.", "cubic_cell_side_angstrom": 11.467, "positions_angstrom": {"O": [[10.2, 2.01, 5.56], [7.34, 2.51, 9.64], [5.41, 4.39, 9.1], [1.38, 0.66, 4.16], [9.74, 6.27, 9.17], [11.41, 5.49, 11.27], [8.14, 2.52, 3.62], [1.56, 3.33, 5.17], [11.09, 10.07, 9.59], [3.78, 11.16, 11.44], [7.19, 2.17, 6.2], [3.5, 8.71, 0.91], [10.81, 9.5, 2.75], [6.87, 6.89, 9.23], [1.36, 9.76, 0.13], [9.43, 2.38, 8.13], [3.08, 8.22, 3.62], [4.12, 7.46, 5.96], [1.13, 4.57, 2.57], [3.15, 5.02, 6.87], [4.82, 1.55, 10.0], [5.59, 4.62, 5.65], [5.49, 0.95, 1.79], [2.43, 4.44, 0.25], [6.34, 7.6, 1.56], [0.34, 9.63, 5.42], [6.45, 5.41, 0.16], [4.04, 6.14, 1.66], [8.65, 6.66, 0.01], [3.79, 11.21, 3.33], [2.02, 11.23, 9.52], [9.43, 2.81, 11.12], [6.95, 6.88, 5.32], [1.42, 1.06, 0.43], [1.18, 7.3, 1.7], [1.03, 7.27, 9.44], [1.52, 0.08, 6.94], [6.82, 5.12, 3.14], [5.44, 9.31, 4.5], [10.08, 8.68, 7.65], [2.43, 2.5, 9.97], [0.87, 6.65, 6.88], [4.04, 10.53, 8.11], [2.77, 2.68, 2.75], [7.81, 9.93, 6.48], [4.7, 3.64, 1.45], [9.12, 4.61, 1.65], [9.33, 8.47, 4.93], [0.37, 6.63, 4.39], [3.76, 0.75, 5.93], [3.61, 7.06, 8.61], [6.36, 0.36, 4.26], [8.24, 10.7, 2.31], [10.32, 11.22, 0.5], [5.83, 8.58, 7.68], [5.33, 9.26, 10.52], [7.22, 2.73, 1.19], [8.89, 7.13, 2.67], [10.43, 11.35, 7.28], [10.36, 4.66, 4.02], [3.5, 5.04, 3.94], [11.1, 1.28, 9.71], [8.02, 9.87, 10.99], [6.77, 11.0, 8.75], [1.29, 4.6, 8.96], [9.53, 6.2, 6.2]], "Te": [[2.7, 11.0, 4.96], [3.06, 9.6, 10.58], [3.64, 3.91, 5.46], [1.07, 2.55, 3.52], [3.02, 0.64, 8.0], [5.72, 2.65, 8.68], [7.9, 5.59, 10.06], [11.15, 5.9, 2.71], [10.29, 10.07, 4.46], [11.18, 5.41, 5.77], [6.01, 10.35, 7.06], [9.07, 2.78, 1.67], [5.13, 6.76, 7.55], [8.17, 1.21, 5.03], [4.76, 7.52, 4.17], [10.86, 7.1, 10.46], [7.31, 5.05, 4.97], [5.83, 2.66, 2.55], [9.08, 1.49, 9.81], [9.29, 9.72, 1.15], [6.39, 10.76, 10.65], [5.16, 6.84, 0.29], [3.27, 1.61, 0.01], [8.58, 8.03, 6.64], [0.14, 9.79, 7.78], [0.99, 3.8, 10.66], [11.03, 1.72, 7.21], [5.63, 10.72, 2.94], [1.96, 8.91, 2.1]], "Ti": [[3.1, 4.58, 2.02], [1.93, 6.17, 8.2], [0.35, 11.38, 10.83], [7.82, 6.22, 1.77]]}}, "density": {"method": "The volume that VASP's r²SCAN+rVV10 gave after the learned potential's quench.", "known_error": "It was 4% from the measured density (root mean square) in 45 oxide glasses and dense films.", "g_per_cm3": 5.45}, "thermal_conductivity": {"method": "Calculated by the harmonic theory of Allen and Feldman, in r²SCAN+rVV10 without spin, by our plane-wave PAW DFT code. That relaxed the cell's atoms again at its volume, to 0.003 eV/Å, and found its force constants by perturbation theory, at 500 eV and Γ. They were interpolated to 4×4×4 wavevectors, with the long-ranged forces of the Born charges. A mode's diffusivity sums its couplings to the others by the heat flux, and we gave that sum's delta function a Gaussian's standard deviation of 0.95 meV, which is four spacings of the lower half of the modes. The modes have Bose–Einstein statistics, and the structure is frozen at every temperature. Anharmonicity, the long free paths of sound waves, any electrons' heat and a film's interfaces are left out.", "known_error": "It usually reads low, and it failed its check on films. For about 55 bulk oxide glasses at room temperature, it gave a median 0.8 of the measured value, and 0.65 to 1.1 for eight in ten. About a quarter of those were measured as diffusivities, which we multiplied by our own heat capacities. For 19 oxide and nitride films the median was 0.8 too, but that range was 0.5 to 1.6, and it predicted the changes between one laboratory's films no better than assuming none. In–Zn and In–Ga–Zn oxides read 0.45 to 0.75, and no oxide of Hf or Zr could be checked. Other temperatures are nearly unchecked, and the cold values can be much lower still, as Si₃N₄'s was at 100 K.", "cautions": ["Some of these results are doubtful; see the notes after them."], "at_300_k_w_per_m_k": 0.524, "along_x_y_and_z_at_300_k_w_per_m_k": [0.611, 0.422, 0.539], "by_temperature_w_per_m_k": {"100 K": 0.298, "150 K": 0.386, "200 K": 0.447, "250 K": 0.492, "300 K": 0.524, "400 K": 0.565, "500 K": 0.588, "600 K": 0.602}, "notes_on_the_results": {"cautions": ["In this cell, some interpolated modes away from Γ are imaginary, and are left out."]}}, "dielectric_response": {"method": "Perturbation theory in r²SCAN+rVV10 by our DFT code, on a shifted 2×2×2 mesh, with the ions' part from the harmonic modes at Γ. One soft mode can dominate that part in a cell.", "known_error": "These weren't themselves checked against measurements. In 356 oxide cells both constants were a median 2% above those of a method in VASP, whose static constant erred by about 25% against measured oxides. That one was 1.6 to 1.8 times too high for five of nine films with much La or Zr, and only 0.4 to 0.6 of the four highest measured constants, those of Nb₂O₅, SrTa₂O₆, LaLuO₃ and a bismuth borate.", "electronic_dielectric_constant": 4.76, "static_dielectric_constant": 25.9, "mean_born_charges_e": {"O": -2.28, "Te": 4.44, "Ti": 5.34}}, "run_times": ["r²SCAN+rVV10 relaxation, perturbation theory with a field and Allen–Feldman sums in our DFT code (99 atoms): 842 s on 16 vCPUs (AMD EPYC)."]}